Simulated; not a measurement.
{"formula": "CsEuS2", "space_group": "R-3m", "property": "plasma frequency and Fermi velocity", "method": {"name": "r²SCAN+rVV10", "program": "The DFT code and BoltzTraP2 26.3.1", "known_error": "In our tests on 28 metals, its plasma frequencies missed the measured ones by 13% in the median and were mostly too high, most of all in the magnets Fe and FeSn, at 1.7 and 2.6 times the measured."}, "notes": ["BoltzTraP2 interpolated the bands from 512 irreducible k-points. The sums over the Fermi surface are at 300 K, without spin–orbit coupling. The plasma frequency is Drude's, unscreened. All electrons are taken to have one mean free path λ, which isn't calculated. Correlations that make electrons heavier are left out.", "These are the figures of the magnetic order that is given, and can change much with that order.", "The remaining notes are on the crystal's structure and ground state.", "r²SCAN can make the volume of a compound of divalent Eu 5% too small. It also binds trivalent Eu too weakly, by about 0.6 eV for each Eu atom beyond its usual error, in our test against measurement."], "caution": "Some of these results are doubtful; see the notes after them.", "values": {"plasma_frequency_eV": 1.16, "rms_fermi_velocity_1e5_m_per_s": 1.42, "resistivity_times_mean_free_path_1e-16_ohm_m2": 65.1, "lowest_plasma_frequency_eV": 0.35, "highest_plasma_frequency_eV": 1.4, "resistivity_times_mean_free_path_along_best_axis_1e-16_ohm_m2": 46.5, "resistivity_times_mean_free_path_along_worst_axis_1e-16_ohm_m2": 322, "spin_polarisation_of_current_percent": 100}, "structure": {"cell": {"a": 4.202, "c": 23.8}, "sites": [["Cs", "3a", 0, 0, 0], ["Eu", "3b", 0, 0, 0.5], ["S", "6c", 0, 0, 0.2277]], "relaxed_in": "r²SCAN+rVV10", "starting_structure": "a calculated one from the Materials Project"}, "ground_state": {"method": "r²SCAN+rVV10", "program": "dft", "energy_above_hull_meV_per_atom": 30, "magnetic_order": "ferromagnetic", "kind_of_order_is_decided_in_this_method": false}, "notes_on_the_results": {"notes": ["The plasma frequency is 1.40 eV in the ab plane and 0.35 along c, with a root mean square of 1.16.", "The resistivity times λ is 46.5 × 10⁻¹⁶ Ω m² in the ab plane and 322 along c, with a harmonic mean of 65.1.", "The mean plasma frequency is 1.16 eV for the majority spin and 0.00 eV for the minority spin, which add in squares. In these sums the two spins have 0.78 and 0.00 states per eV and atom. With one relaxation time, the current's spin polarisation is 100%, in favour of the majority spin.", "r²SCAN+rVV10 puts europium's filled 4f states too high, so the real crystal may be a semiconductor, with no Fermi surface.", "The remaining notes are on the crystal's structure and ground state.", "Its Eu has a moment of about 6 μB, which marks it as trivalent, or nearly so. The real trivalent ion has no moment in its ground state, since its orbital moment, which is left out here, cancels its spin. r²SCAN+rVV10 also puts its one empty majority-spin 4f level at or just above the Fermi level, which closes any real gap or makes it far too narrow.", "The magnetic order is undecided, since the lowest states are too close to rank with confidence.", "r²SCAN puts europium's filled 4f states too high, which often closes a gap, and then makes its magnetic order unreliable. In that functional the crystal's electrons nearly fill whole bands, so the real one may well be a semiconductor.", "r²SCAN+rVV10 can choose the wrong magnetic order in a metal."]}, "run_times": {"this_property": ["r²SCAN+rVV10 single point with band energies, 5 runs (4 atoms, 2,048 k-points, spin-polarised): from 14 s (bands at 213 k-points) to 21 s (bands at 320 k-points) on 16 vCPUs (AMD EPYC), summing to 86 s.", "BoltzTraP2, band interpolation and Boltzmann transport, 3 runs (4 atoms, 5 bands): from 4 s (80 irreducible k-points) to 4 s (512 irreducible k-points) on 4 vCPUs (Intel Xeon), summing to 12 s.", "Together these used 24 vCPU-minutes."]}}